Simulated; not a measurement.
{"formula": "LaSc2Zn", "space_group": "P4/mmm", "property": "Bader charges", "method": {"name": "r²SCAN, with Bader's analysis of the density", "program": "our DFT code", "known_error": "In our tests on over 100 crystals, our DFT code's and VASP's mean charges of an element differed by 0.01 e in the median, and by about 0.3 e at most, in perchlorates, where our DFT code's match a calculation with all the electrons."}, "notes": ["A Bader charge is not an oxidation state: in a salt it's usually smaller, and in an alloy it also counts how the atoms share the space.", "Our own script averages the atoms' charges, and gives any maximum of the density on a bond between two like atoms of a non-metal or metalloid to those atoms.", "Electrons between the atoms, as in an electride, count as an atom's unless the density has a maximum there.", "The remaining notes are on the crystal's structure and ground state.", "r²SCAN can give a metal moments that are too large, or that the real one lacks, and can choose the wrong order."], "values": {"mean_charges_e": {"La": -0.21, "Sc": 0.99, "Zn": -1.77}, "mean_basin_volumes_Å3": {"La": 34.7, "Sc": 17.0, "Zn": 28.9}}, "structure": {"cell": {"a": 3.438, "c": 8.256}, "sites": [["La", "1a", 0, 0, 0], ["Sc", "2h", 0.5, 0.5, 0.306], ["Zn", "1b", 0, 0, 0.5]], "relaxed_in": "r²SCAN", "starting_structure": "a calculated one from the Alexandria database"}, "ground_state": {"method": "r²SCAN", "program": "our DFT code", "energy_above_hull_meV_per_atom": 68, "magnetic_order": "antiferromagnetic"}, "run_times": {"this_property": ["Our DFT code, r²SCAN single point with Bader charges, 2 runs (8 atoms, 1,156 k-points, spin-polarised): 57 to 71 s each on 16 vCPUs (AMD EPYC)."]}}